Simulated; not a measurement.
{"formula": "C6H6ClN", "space_group": "Pnma", "property": "Bader charges", "method": {"name": "r²SCAN+rVV10, with Bader's analysis of the density", "program": "our DFT code", "known_error": "In our tests on over 100 crystals, our DFT code's and VASP's mean charges of an element differed by 0.01 e in the median, and by about 0.3 e at most, in perchlorates, where our DFT code's match a calculation with all the electrons."}, "notes": ["Sites are numbered by element in the order of the structure's list, and are given only where an element's atoms differ by 0.05 e or more.", "A Bader charge is not an oxidation state: in a salt it's usually smaller, and in an alloy it also counts how the atoms share the space.", "Our own script averages the atoms' charges, and gives any maximum of the density on a bond between two like atoms of a non-metal or metalloid to those atoms.", "The remaining notes are on the crystal's structure and ground state.", "In a crystal of molecules, the gap in r²SCAN+rVV10 was typically 35 to 45% narrower than by G₀W₀ in our tests."], "caution": "The crystal's structure or ground state is in some doubt; see the notes after the results.", "structure": {"cell": {"a": 8.47, "b": 7.112, "c": 9.053}, "sites": [["C", "4c", 0.1181, 0.25, 0.1059], ["C", "4c", 0.3731, 0.25, 0.9106], ["C", "8d", 0.1836, 0.0804, 0.0554], ["C", "8d", 0.1898, 0.5801, 0.4581], ["H", "8d", 0.0664, 0.6307, 0.7814], ["H", "8d", 0.1346, 0.552, 0.093], ["H", "8d", 0.1393, 0.0516, 0.4204], ["N", "4c", -0.0028, 0.25, 0.2078], ["Cl", "4c", 0.0363, 0.25, 0.707]], "relaxed_in": "r²SCAN+rVV10", "starting_structure": "a measured one from the Crystallography Open Database"}, "values": {"mean_charges_e": {"C": 0.06, "H": 0.19, "N": -1.25, "Cl": -0.29}, "charges_of_unlike_sites_e": {"C1": 0.45, "C2": 0.02, "C3": -0.04, "C4": -0.01, "H1": 0.43, "H2": 0.07, "H3": 0.08}, "mean_basin_volumes_Å3": {"C": 10.2, "H": 5.4, "N": 16.3, "Cl": 26.6}}, "ground_state": {"method": "r²SCAN+rVV10", "program": "our DFT code", "energy_above_hull_meV_per_atom": 252, "magnetic_order": "none"}, "notes_on_the_results": {"notes": ["The remaining notes are on the crystal's structure and ground state.", "Learned potentials relaxed some other structures of this formula and put them higher, and DFT didn't calculate them, so one may still be lower."]}, "run_times": {"this_property": ["Our DFT code, r²SCAN+rVV10 single point with Bader charges (56 atoms, 72 k-points): 23 s on 16 vCPUs (Intel Xeon)."]}}